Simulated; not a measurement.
{"material": "amorphous Ge₄₆Te₅₄", "nominal_atomic_percent": {"Ge": 46.0, "Te": 54.0}, "how_its_cells_were_made": "A learned potential (a NEP) cooled 6 melts of about 100 atoms (starting temperature 1200 K) at 0.7 to 6.3 K/ps, under 0.3 GPa, and another, PET-MAD, annealed them. VASP, in r²SCAN+rVV10 without spin, then relaxed each glass's atoms and volume at 0 K. The melts were cooled under a load, which was chosen to bring six trial glasses near their measured densities. So fast a quench leaves more disorder than a real glass has, and the composition may really crystallise or unmix.", "remarks": ["Some of these results are doubtful; see the notes after them."], "cell": "Number 1 of 5. One cell's values scatter about the glass's.", "atoms_in_the_cell": {"Ge": 46, "Te": 54}, "structure": {"method": "A learned potential's quench, last relaxed in r²SCAN+rVV10 by our DFT code.", "cubic_cell_side_angstrom": 14.48, "positions_angstrom": {"Ge": [[5.45, 0.83, 4.69], [2.68, 4.79, 4.41], [5.8, 6.65, 3.54], [1.89, 13.65, 6.11], [2.75, 10.22, 6.49], [8.47, 1.23, 6.75], [9.96, 6.65, 1.73], [13.73, 9.84, 5.37], [11.18, 12.97, 12.48], [1.07, 1.76, 5.51], [1.84, 2.99, 12.01], [6.07, 11.5, 3.55], [0.2, 6.0, 0.3], [5.65, 8.27, 11.4], [1.93, 10.47, 2.57], [12.63, 2.6, 14.05], [7.56, 10.83, 12.43], [12.94, 13.62, 4.98], [9.8, 9.3, 7.12], [13.92, 6.23, 11.16], [10.28, 5.65, 7.38], [8.68, 12.84, 9.25], [10.82, 2.22, 7.88], [4.48, 1.58, 7.25], [8.5, 8.73, 9.21], [3.71, 12.44, 13.32], [8.3, 8.95, 5.06], [6.18, 8.1, 1.4], [0.75, 0.77, 9.18], [11.36, 8.49, 12.01], [9.43, 12.59, 5.07], [0.21, 14.3, 13.12], [9.87, 4.07, 1.43], [7.34, 1.98, 13.81], [1.93, 12.78, 9.95], [13.28, 9.31, 1.31], [13.59, 4.65, 9.2], [5.01, 7.68, 7.89], [2.27, 14.43, 2.0], [8.1, 2.32, 2.16], [7.93, 0.01, 12.43], [3.88, 3.66, 0.98], [7.29, 4.79, 9.92], [1.88, 5.26, 7.79], [0.24, 10.49, 12.41], [6.99, 5.33, 13.52]], "Te": [[6.43, 4.39, 1.7], [5.04, 10.46, 1.26], [12.24, 3.35, 2.14], [0.44, 11.6, 7.19], [3.07, 6.16, 2.24], [4.94, 0.68, 0.37], [2.63, 2.77, 8.87], [4.32, 5.11, 6.37], [9.02, 10.74, 3.22], [8.21, 7.07, 11.5], [0.89, 2.28, 0.01], [6.37, 12.89, 10.98], [4.84, 7.03, 13.86], [3.37, 2.41, 3.41], [9.56, 3.63, 13.33], [1.31, 12.41, 0.23], [2.9, 10.54, 11.49], [10.88, 3.77, 5.72], [5.66, 9.11, 5.09], [7.75, 6.27, 7.49], [10.97, 11.67, 7.04], [10.65, 0.11, 3.96], [14.37, 0.75, 3.28], [6.74, 1.93, 8.69], [8.71, 12.67, 14.14], [1.73, 5.81, 12.35], [9.77, 10.74, 10.73], [5.68, 3.37, 12.23], [13.68, 11.31, 3.05], [1.56, 8.58, 4.6], [2.92, 0.11, 11.74], [8.71, 6.52, 4.07], [11.8, 7.67, 6.71], [13.83, 2.46, 10.83], [9.99, 0.36, 10.77], [8.64, 8.6, 0.51], [13.34, 1.04, 7.16], [12.47, 7.17, 2.55], [6.27, 10.04, 8.9], [3.89, 13.42, 7.88], [6.55, 14.18, 2.39], [13.62, 8.8, 10.42], [3.21, 12.57, 3.97], [7.19, 13.35, 6.2], [13.57, 12.66, 10.93], [1.08, 8.62, 0.19], [2.53, 8.43, 8.47], [11.84, 10.37, 13.93], [12.33, 6.15, 13.29], [10.92, 4.63, 9.73], [7.34, 2.79, 4.83], [0.34, 4.67, 5.54], [4.78, 5.93, 10.02], [12.25, 14.42, 0.04]]}}, "density": {"method": "The volume that VASP's r²SCAN+rVV10 gave after the learned potential's quench.", "known_error": "It was about 4% under the measured density in 32 chalcogenide glasses and films.", "g_per_cm3": 5.6}, "thermal_conductivity": {"method": "Calculated by the harmonic theory of Allen and Feldman, in r²SCAN+rVV10 without spin, by our plane-wave PAW DFT code. That relaxed the cell's atoms again at its volume, to 0.003 eV/Å, and found its force constants by perturbation theory, at 300 eV and Γ. They were interpolated to 4×4×4 wavevectors. The long-ranged forces of the Born charges are left out in this cell, where the filled and empty levels at that k-point, which may be a defect's, lie within 0.5 eV, and the levels there are smeared by 0.05 eV. A mode's diffusivity sums its couplings to the others by the heat flux, and we gave that sum's delta function a Gaussian's standard deviation of 0.32 meV, which is four spacings of the lower half of the modes. The modes have Bose–Einstein statistics, and the structure is frozen at every temperature. Anharmonicity, the long free paths of sound waves, any electrons' heat and a film's interfaces are left out.", "known_error": "It usually reads low, and it failed its check on changes. For about 35 chalcogenide glasses and films at room temperature, it gave a median of about 0.75 of the measured value, and 0.6 to 1.15 for eight in ten. Most bulk selenides read about 0.7, as did Ge₂Sb₂Te₅, the best-measured film, while one laboratory's films and two Te-rich glasses mostly read high. It followed the changes among bulk Ge–Ga–Se glasses, but among like tellurides it did worse than assuming none. Other temperatures are unchecked, and many such glasses soften or crystallise below 600 K.", "at_300_k_w_per_m_k": 0.173, "along_x_y_and_z_at_300_k_w_per_m_k": [0.158, 0.187, 0.173], "by_temperature_w_per_m_k": {"100 K": 0.16, "150 K": 0.167, "200 K": 0.17, "250 K": 0.172, "300 K": 0.173, "400 K": 0.174, "500 K": 0.174, "600 K": 0.174}}, "notes_on_the_results": {"remarks": ["2 of the 6 melts showed Bragg peaks at first, and ended amorphous only when cooled again, faster.", "1 of the 6 melts ended with crystallites or stacked layers, and is left out."]}, "run_times": ["r²SCAN+rVV10 relaxation, perturbation theory and Allen–Feldman sums in our DFT code (100 atoms): 1,012 s on 16 vCPUs (AMD EPYC)."]}